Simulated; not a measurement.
{"formula": "Ba2SrCo2O6", "space_group": "R-3m", "property": "orbital make-up of the electronic states", "method": {"name": "r²SCAN+U (U = 2.3 eV on Co), with Löwdin's projections of the states", "program": "our DFT code", "known_error": "In our tests on eleven compounds of Cr to Ni, VASP's U, which acts on other orbitals than our DFT code's, gave the d states 1 to 9 points more of the valence edge, in one made the lowest empty state another band's, and moved the d states' centre up by up to 0.4 eV and the anion's p down by up to 0.6 in the five where those were compared, while another choice of orbitals often changes a share by 10 to 60% of itself."}, "notes": ["Our DFT code projects the states on free atoms' orbitals, made orthogonal by Löwdin's method, and our own script averages over energy, so counts and shares are approximate.", "A shell's centre is the mean energy of the middle 80% of its filled states, over all its element's atoms, and its marks are the means around their 10% and 90% points. Its count includes its share of the bonds, so a formally empty shell has one too.", "What a shell has below the lowest energy that is counted, as in the 2s bands of N, O and F, is left out, so its count can be short.", "Energies are from the valence-band top, and states are counted down to −12 eV, or −17 for Ba 5p. A shell may have gaps between its marks, so its centre is a mean and needn't be a level. Weight in a distant band can pull a mark far out, and the centre too.", "The U lowers the filled states of the shell that it acts on and raises the empty ones, so these figures depend on its size.", "The shares of the highest filled and the lowest empty state are means over any states that are degenerate with them. Those within 0.3 eV can differ, since a flatter band nearby can outweigh that state.", "The rest of the states lies in shells that aren't named, such as most elements' outer s, or in no orbital, as between the atoms. Most metals' empty p shells aren't projected on, so their neighbours' counts and shares take in part of that weight.", "The empty d shells of Ba and Sr are projected on for the shares, and not for the counts.", "The d shells of Ba and Sr are wide enough to take in part of the neighbours' states, so their weight in the filled states can be too high.", "These states are calculated without spin–orbit coupling, which would split Ba 5p.", "The remaining notes are on the crystal's structure and ground state.", "In our tests on oxides, the gap in r²SCAN with a U missed measured ones by 0.5 eV on average, and was about as often too wide as too narrow.", "r²SCAN+U can choose the wrong magnetic order, or give one to a crystal that really has none."], "caution": "The crystal's structure or ground state is in some doubt; see the notes after the results.", "values": {"filled_shells": {"Ba 5p": {"electrons_per_atom": 5.9, "centre_eV": -11.67, "lower_mark_eV": -12.0, "upper_mark_eV": -11.4}, "Co 3d": {"electrons_per_atom": 6.9, "centre_eV": -4.53, "lower_mark_eV": -6.3, "upper_mark_eV": -1.1}, "O 2p": {"electrons_per_atom": 5.2, "centre_eV": -2.19, "lower_mark_eV": -4.3, "upper_mark_eV": -0.7}}, "shares_within_0.3_eV_of_the_valence_band_top_percent": {"O 2p": 74, "Co 3d": 21, "Ba 5d": 2, "Sr 4d": 1, "the rest": 3}, "shares_within_0.3_eV_of_the_conduction_band_bottom_percent": {"Co 3d": 75, "O 2p": 19, "Ba 5d": 3, "Sr 4d": 1, "the rest": 2}, "shares_of_the_highest_filled_state_percent": {"O 2p": 77, "Co 3d": 20, "Sr 4d": 1, "the rest": 2}, "shares_of_the_lowest_empty_state_percent": {"Co 3d": 77, "O 2p": 17, "Ba 5d": 4, "Sr 4d": 1, "the rest": 1}}, "structure": {"cell": {"a": 6.043, "c": 18.739}, "sites": [["Ba", "6c", 0, 0, 0.205], ["Sr", "3a", 0, 0, 0], ["Co", "6c", 0, 0, 0.4224], ["O", "18h", 0.1652, 0.8348, 0.0937]], "relaxed_in": "r²SCAN+U (U = 2.3 eV on Co)", "starting_structure": "a calculated one from the Alexandria database"}, "ground_state": {"method": "r²SCAN+U", "program": "our DFT code", "energy_above_hull_meV_per_atom": 80, "magnetic_order": "antiferromagnetic"}, "notes_on_the_results": {"notes": ["The highest energy at which Ba 5p holds most of the states is −11.36 eV, and the next band begins 5.00 eV above that.", "The remaining notes are on the crystal's structure and ground state.", "The electrons with a U may settle in several states, and this is the lowest that a search found in this cell."]}, "run_times": {"this_property": ["Our DFT code, r²SCAN+U single point with density of states, 2 runs (22 atoms, 48 k-points, 432-point k-mesh for the density of states, spin-polarised): 1.8 to 1.9 min each on 16 vCPUs (AMD EPYC).", "Of these, the runs added for the analysis of the shells (methods run: r²SCAN+U) used 30 vCPU-minutes.", "Of these, the runs added for the analysis of the band edges (methods run: r²SCAN+U) used 29 vCPU-minutes.", "A calculation may also rest on runs that weren't added for it."]}}